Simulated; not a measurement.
{"formula": "ScCrPt6", "space_group": "P4/mmm", "property": "plasma frequency and Fermi velocity", "method": {"name": "r²SCAN", "program": "The DFT code and BoltzTraP2 26.3.1", "known_error": "In our tests on 28 metals, its plasma frequencies missed the measured ones by 13% in the median and were mostly too high, most of all in the magnets Fe and FeSn, at 1.7 and 2.6 times the measured."}, "notes": ["BoltzTraP2 interpolated the bands from 1356 irreducible k-points. The sums over the Fermi surface are at 300 K, without spin–orbit coupling. The plasma frequency is Drude's, unscreened. All electrons are taken to have one mean free path λ, which isn't calculated. Correlations that make electrons heavier are left out.", "These are the figures of the magnetic order that is given, and can change much with that order.", "The remaining notes are on the crystal's structure and ground state.", "r²SCAN puts the magnetic metals Cr, Fe and Co too low in energy beside many of their compounds, so one that has been made can seem unstable, most of all where that element is among its competing phases.", "r²SCAN can give a metal moments that are too large, or that the real one lacks, and can choose the wrong order."], "values": {"plasma_frequency_eV": 3.58, "rms_fermi_velocity_1e5_m_per_s": 2.74, "resistivity_times_mean_free_path_1e-16_ohm_m2": 12.2, "lowest_plasma_frequency_eV": 2.77, "highest_plasma_frequency_eV": 3.93, "resistivity_times_mean_free_path_along_best_axis_1e-16_ohm_m2": 10.2, "resistivity_times_mean_free_path_along_worst_axis_1e-16_ohm_m2": 20.3}, "structure": {"cell": {"a": 3.932, "c": 7.928}, "sites": [["Sc", "1a", 0, 0, 0], ["Cr", "1b", 0, 0, 0.5], ["Pt", "1c", 0.5, 0.5, 0], ["Pt", "1d", 0.5, 0.5, 0.5], ["Pt", "4i", 0, 0.5, 0.2542]], "relaxed_in": "r²SCAN", "starting_structure": "a calculated one from the Alexandria database"}, "ground_state": {"method": "r²SCAN", "program": "dft", "energy_above_hull_meV_per_atom": 17, "magnetic_order": "antiferromagnetic"}, "notes_on_the_results": {"notes": ["The plasma frequency is 3.93 eV in the ab plane and 2.77 along c, with a root mean square of 3.58. On their own k-mesh, these sums have 1.00 states per eV and atom at the Fermi level.", "The resistivity times λ is 10.2 × 10⁻¹⁶ Ω m² in the ab plane and 20.3 along c, with a harmonic mean of 12.2."]}, "run_times": {"this_property": ["r²SCAN single point with band energies, 14 runs (16 atoms, 392 k-points, spin-polarised): from 31 s (bands at 44 k-points) to 96 s (bands at 320 k-points) on 16 vCPUs, summing to 16 min.", "BoltzTraP2, band interpolation and Boltzmann transport, 5 runs (16 atoms, 30 bands): from 4 s (44 irreducible k-points) to 17 s (1,356 irreducible k-points) on 4 vCPUs (AMD EPYC), summing to 40 s.", "Together these used 4.3 vCPU-hours."]}}